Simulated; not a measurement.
{"material": "amorphous Hf₀.₆Ta₀.₄O₂.₂ on 4H-SiC", "family": "amorphous insulators on GaN and silicon carbide", "design": {"channel": "4H-SiC", "host": "Hf", "guest": "Ta", "share": 0.4, "nitrogen": 0}, "what": "one periodic stack of amorphous Hf₀.₆Ta₀.₄O₂.₂ and 4H-SiC(0001), with two interfaces", "formula": "Hf18Ta12C120H24O78Si120", "method": "Quenched from the melt with the learned potential PET-MAD, and partly relaxed in r²SCAN with the channel's inner planes held. The barriers use this stack's line-up, HSE06 edges for the channel, and dielectric-dependent PBE0 edges for the vibrating glass. The channel is two mirrored halves, whose backs are capped with hydrogen and face each other across a gap.", "check_against_measurements": {"summary": "Barriers for holes were compared with 18 photoemission values from three groups, mostly of simple oxides on GaN. A change of insulator within one group's values was 0.63 eV off, against 1.03 eV for predicting no change, but among the metal oxides alone it was hardly better than predicting no change. Barriers for electrons failed the same check (1.6 eV off, no better than no change), and oxynitrides, the interface's own dipole and the other properties are unchecked.", "properties": {"barrier for holes": {"bar": "missed, with an error in a change of 0.63 eV, where 0.5 was allowed and predicting no change gives 1.03", "least_change_taken_as_resolved": "0.65 eV"}}, "failed": {"barrier for electrons": "an error in a change of 1.63 eV, against a bar of 0.50 and 1.60 for predicting no change"}}, "known_limit": "Against 12 measured cases on GaN and SiC, ten of this method's conduction edges were within about 0.8 eV, as often high as low. MgO's was about 3 eV too low, and that of an oxide of Al and Ti 1.5 eV too high. So a change in the barrier for electrons between insulators was no better than predicting none.", "caveats": ["By our own rule, a cell is partly crystallised if its cations' strongest Bragg peak is over half a perfect crystal's. Glassy ones have 0.15 to 0.4 of it, and some lie between.", "The hybrid's gaps of these glasses can miss those of real films by about 2 eV either way. Silica's is 9.9 eV against a measured 8.9 (Afanas'ev and Stesmans, 2000), and MgO's barriers on GaN are 2.3 eV for holes and 0.1 for electrons, against a measured 1.2 and 2.8 (Supardan and colleagues, 2019)."], "against_photoemission": "This very pair wasn't compared. In the check's HfO₂ on 4H-SiC, the insulator's conduction edge over the channel's valence edge is 0.23 eV above one group's measured value, and the barrier for holes is 0.57 eV above one group's measured value. This design may miss by another amount.", "quench_ps": 14.1, "partly_crystallised": false, "strongest_bragg_peak_of_the_cations": 0.272, "barriers_ev": {"electrons": 1.09, "holes": 1.682}, "r2scan_gap_at_one_k_point_ev": 2.949, "largest_force_left_ev_angstrom": 0.583, "structure_from_learned_potential": {"lattice_angstrom": [[9.228, 5.328, 0.0], [-9.228, 5.328, 0.0], [0.0, 0.0, 44.65]], "sites_fractional": [["Si", 0.0006, 0.4992, 0.614], ["Si", 0.1635, 0.8293, 0.6118], ["Si", 0.9968, 0.9964, 0.6128], ["Si", 0.1646, 0.3295, 0.6148], ["Si", 0.329, 0.66, 0.6145], ["Si", 0.3258, 0.1602, 0.6162], ["Si", 0.4972, 0.4953, 0.6152], ["Si", 0.6692, 0.8314, 0.6147], ["Si", 0.495, 0.9996, 0.6127], ["Si", 0.6693, 0.3318, 0.6143], ["Si", 0.8334, 0.664, 0.6128], ["Si", 0.8292, 0.1628, 0.6136], ["C", 0.1654, 0.663, 0.5992], ["C", 0.3295, 0.9989, 0.5992], ["C", 0.1644, 0.1646, 0.6003], ["C", 0.3319, 0.4953, 0.6003], ["C", 0.4986, 0.8307, 0.6017], ["C", 0.4976, 0.3283, 0.6021], ["C", 0.6639, 0.662, 0.6004], ["C", 0.8317, 0.9982, 0.5995], ["C", 0.664, 0.1644, 0.5992], ["C", 0.8339, 0.4979, 0.5997], ["C", 0.9974, 0.831, 0.5989], ["C", 0.9987, 0.3312, 0.6007], ["Si", 0.1664, 0.6657, 0.5572], ["Si", 0.3328, 0.0006, 0.5572], ["Si", 0.1666, 0.1666, 0.5577], ["Si", 0.3331, 0.499, 0.5577], ["Si", 0.4998, 0.8328, 0.5581], ["Si", 0.4992, 0.3322, 0.5584], ["Si", 0.6657, 0.6656, 0.5577], ["Si", 0.8329, 0.9997, 0.5573], ["Si", 0.6662, 0.1665, 0.5572], ["Si", 0.8335, 0.4995, 0.5574], ["Si", 0.9994, 0.833, 0.5569], ["Si", 1.0, 0.3331, 0.5578], ["C", 0.1667, 0.5, 0.5434], ["C", 0.3333, 0.8333, 0.5434], ["C", 0.1667, 1.0, 0.5434], ["C", 0.3333, 0.3333, 0.5434], ["C", 0.5, 0.6667, 0.5434], ["C", 0.5, 0.1667, 0.5434], ["C", 0.6667, 0.5, 0.5434], ["C", 0.8333, 0.8333, 0.5434], ["C", 0.6667, 1.0, 0.5434], ["C", 0.8333, 0.3333, 0.5434], ["C", 0.0, 0.6667, 0.5434], ["C", 0.0, 0.1667, 0.5434], ["Si", 0.1667, 0.5, 0.501], ["Si", 0.3333, 0.8333, 0.501], ["Si", 0.1667, 1.0, 0.501], ["Si", 0.3333, 0.3333, 0.501], ["Si", 0.5, 0.6667, 0.501], ["Si", 0.5, 0.1667, 0.501], ["Si", 0.6667, 0.5, 0.501], ["Si", 0.8333, 0.8333, 0.501], ["Si", 0.6667, 1.0, 0.501], ["Si", 0.8333, 0.3333, 0.501], ["Si", 0.0, 0.6667, 0.501], ["Si", 0.0, 0.1667, 0.501], ["C", 0.1667, 0.6667, 0.4869], ["C", 0.3333, 0.0, 0.4869], ["C", 0.1667, 0.1667, 0.4869], ["C", 0.3333, 0.5, 0.4869], ["C", 0.5, 0.8333, 0.4869], ["C", 0.5, 0.3333, 0.4869], ["C", 0.6667, 0.6667, 0.4869], ["C", 0.8333, 0.0, 0.4869], ["C", 0.6667, 0.1667, 0.4869], ["C", 0.8333, 0.5, 0.4869], ["C", 0.0, 0.8333, 0.4869], ["C", 0.0, 0.3333, 0.4869], ["Si", 0.1667, 0.6667, 0.4446], ["Si", 0.3333, 0.0, 0.4446], ["Si", 0.1667, 0.1667, 0.4446], ["Si", 0.3333, 0.5, 0.4446], ["Si", 0.5, 0.8333, 0.4446], ["Si", 0.5, 0.3333, 0.4446], ["Si", 0.6667, 0.6667, 0.4446], ["Si", 0.8333, 0.0, 0.4446], ["Si", 0.6667, 0.1667, 0.4446], ["Si", 0.8333, 0.5, 0.4446], ["Si", 0.0, 0.8333, 0.4446], ["Si", 0.0, 0.3333, 0.4446], ["C", 1.0, 0.5, 0.4306], ["C", 0.1667, 0.8333, 0.4306], ["C", 0.0, 0.0, 0.4306], ["C", 0.1667, 0.3333, 0.4306], ["C", 0.3333, 0.6667, 0.4306], ["C", 0.3333, 0.1667, 0.4306], ["C", 0.5, 0.5, 0.4306], ["C", 0.6667, 0.8333, 0.4306], ["C", 0.5, 1.0, 0.4306], ["C", 0.6667, 0.3333, 0.4306], ["C", 0.8333, 0.6667, 0.4306], ["C", 0.8333, 0.1667, 0.4306], ["Si", 1.0, 0.5, 0.3882], ["Si", 0.1667, 0.8333, 0.3882], ["Si", 0.0, 0.0, 0.3882], ["Si", 0.1667, 0.3333, 0.3882], ["Si", 0.3333, 0.6667, 0.3882], ["Si", 0.3333, 0.1667, 0.3882], ["Si", 0.5, 0.5, 0.3882], ["Si", 0.6667, 0.8333, 0.3882], ["Si", 0.5, 1.0, 0.3882], ["Si", 0.6667, 0.3333, 0.3882], ["Si", 0.8333, 0.6667, 0.3882], ["Si", 0.8333, 0.1667, 0.3882], ["C", 0.1667, 0.6667, 0.3741], ["C", 0.3333, 0.0, 0.3741], ["C", 0.1667, 0.1667, 0.3741], ["C", 0.3333, 0.5, 0.3741], ["C", 0.5, 0.8333, 0.3741], ["C", 0.5, 0.3333, 0.3741], ["C", 0.6667, 0.6667, 0.3741], ["C", 0.8333, 0.0, 0.3741], ["C", 0.6667, 0.1667, 0.3741], ["C", 0.8333, 0.5, 0.3741], ["C", 0.0, 0.8333, 0.3741], ["C", 0.0, 0.3333, 0.3741], ["H", 0.1667, 0.6667, 0.3501], ["H", 0.3333, 0.0, 0.3501], ["H", 0.1667, 0.1667, 0.3501], ["H", 0.3333, 0.5, 0.3501], ["H", 0.5, 0.8333, 0.3501], ["H", 0.5, 0.3333, 0.3501], ["H", 0.6667, 0.6667, 0.3501], ["H", 0.8333, 0.0, 0.3501], ["H", 0.6667, 0.1667, 0.3501], ["H", 0.8333, 0.5, 0.3501], ["H", 0.0, 0.8333, 0.3501], ["H", 0.0, 0.3333, 0.3501], ["Si", 0.9965, 0.5049, 0.9992], ["Si", 0.1649, 0.8368, 0.0018], ["Si", 0.9959, 0.0039, 0.9999], ["Si", 0.1658, 0.3343, 0.999], ["Si", 0.3322, 0.6714, 0.0001], ["Si", 0.33, 0.1733, 0.9984], ["Si", 0.5014, 0.5087, 0.0017], ["Si", 0.671, 0.8446, 0.9983], ["Si", 0.4988, 0.0038, 0.0003], ["Si", 0.6659, 0.3421, 0.9998], ["Si", 0.8338, 0.6729, 0.0023], ["Si", 0.8313, 0.1763, 0.9979], ["C", 0.1643, 0.6689, 0.0144], ["C", 0.3323, 0.006, 0.0134], ["C", 0.1648, 0.1691, 0.014], ["C", 0.3312, 0.5032, 0.0136], ["C", 0.5009, 0.8376, 0.0138], ["C", 0.4981, 0.3376, 0.0137], ["C", 0.6683, 0.6757, 0.0145], ["C", 0.8328, 0.0101, 0.0137], ["C", 0.665, 0.173, 0.0131], ["C", 0.832, 0.5043, 0.015], ["C", 0.9998, 0.8386, 0.015], ["C", 0.9999, 0.3387, 0.0125], ["Si", 0.166, 0.6665, 0.0565], ["Si", 0.3332, 0.0014, 0.0561], ["Si", 0.1664, 0.167, 0.0561], ["Si", 0.3326, 0.5003, 0.0562], ["Si", 0.5006, 0.834, 0.0561], ["Si", 0.4995, 0.3336, 0.0562], ["Si", 0.667, 0.6687, 0.0566], ["Si", 0.8331, 0.0023, 0.0559], ["Si", 0.6667, 0.1676, 0.0559], ["Si", 0.8332, 0.5004, 0.0567], ["Si", 0.0, 0.8344, 0.0568], ["Si", 0.9999, 0.3339, 0.0556], ["C", 0.1667, 0.5, 0.0704], ["C", 0.3333, 0.8333, 0.0704], ["C", 0.1667, 1.0, 0.0704], ["C", 0.3333, 0.3333, 0.0704], ["C", 0.5, 0.6667, 0.0704], ["C", 0.5, 0.1667, 0.0704], ["C", 0.6667, 0.5, 0.0704], ["C", 0.8333, 0.8333, 0.0704], ["C", 0.6667, 1.0, 0.0704], ["C", 0.8333, 0.3333, 0.0704], ["C", 0.0, 0.6667, 0.0704], ["C", 0.0, 0.1667, 0.0704], ["Si", 0.1667, 0.5, 0.1128], ["Si", 0.3333, 0.8333, 0.1128], ["Si", 0.1667, 1.0, 0.1128], ["Si", 0.3333, 0.3333, 0.1128], ["Si", 0.5, 0.6667, 0.1128], ["Si", 0.5, 0.1667, 0.1128], ["Si", 0.6667, 0.5, 0.1128], ["Si", 0.8333, 0.8333, 0.1128], ["Si", 0.6667, 1.0, 0.1128], ["Si", 0.8333, 0.3333, 0.1128], ["Si", 0.0, 0.6667, 0.1128], ["Si", 0.0, 0.1667, 0.1128], ["C", 0.1667, 0.6667, 0.1269], ["C", 0.3333, 0.0, 0.1269], ["C", 0.1667, 0.1667, 0.1269], ["C", 0.3333, 0.5, 0.1269], ["C", 0.5, 0.8333, 0.1269], ["C", 0.5, 0.3333, 0.1269], ["C", 0.6667, 0.6667, 0.1269], ["C", 0.8333, 0.0, 0.1269], ["C", 0.6667, 0.1667, 0.1269], ["C", 0.8333, 0.5, 0.1269], ["C", 0.0, 0.8333, 0.1269], ["C", 0.0, 0.3333, 0.1269], ["Si", 0.1667, 0.6667, 0.1692], ["Si", 0.3333, 0.0, 0.1692], ["Si", 0.1667, 0.1667, 0.1692], ["Si", 0.3333, 0.5, 0.1692], ["Si", 0.5, 0.8333, 0.1692], ["Si", 0.5, 0.3333, 0.1692], ["Si", 0.6667, 0.6667, 0.1692], ["Si", 0.8333, 0.0, 0.1692], ["Si", 0.6667, 0.1667, 0.1692], ["Si", 0.8333, 0.5, 0.1692], ["Si", 0.0, 0.8333, 0.1692], ["Si", 0.0, 0.3333, 0.1692], ["C", 1.0, 0.5, 0.1832], ["C", 0.1667, 0.8333, 0.1832], ["C", 0.0, 0.0, 0.1832], ["C", 0.1667, 0.3333, 0.1832], ["C", 0.3333, 0.6667, 0.1832], ["C", 0.3333, 0.1667, 0.1832], ["C", 0.5, 0.5, 0.1832], ["C", 0.6667, 0.8333, 0.1832], ["C", 0.5, 1.0, 0.1832], ["C", 0.6667, 0.3333, 0.1832], ["C", 0.8333, 0.6667, 0.1832], ["C", 0.8333, 0.1667, 0.1832], ["Si", 1.0, 0.5, 0.2256], ["Si", 0.1667, 0.8333, 0.2256], ["Si", 0.0, 0.0, 0.2256], ["Si", 0.1667, 0.3333, 0.2256], ["Si", 0.3333, 0.6667, 0.2256], ["Si", 0.3333, 0.1667, 0.2256], ["Si", 0.5, 0.5, 0.2256], ["Si", 0.6667, 0.8333, 0.2256], ["Si", 0.5, 1.0, 0.2256], ["Si", 0.6667, 0.3333, 0.2256], ["Si", 0.8333, 0.6667, 0.2256], ["Si", 0.8333, 0.1667, 0.2256], ["C", 0.1667, 0.6667, 0.2397], ["C", 0.3333, 0.0, 0.2397], ["C", 0.1667, 0.1667, 0.2397], ["C", 0.3333, 0.5, 0.2397], ["C", 0.5, 0.8333, 0.2397], ["C", 0.5, 0.3333, 0.2397], ["C", 0.6667, 0.6667, 0.2397], ["C", 0.8333, 0.0, 0.2397], ["C", 0.6667, 0.1667, 0.2397], ["C", 0.8333, 0.5, 0.2397], ["C", 0.0, 0.8333, 0.2397], ["C", 0.0, 0.3333, 0.2397], ["H", 0.1667, 0.6667, 0.2637], ["H", 0.3333, 0.0, 0.2637], ["H", 0.1667, 0.1667, 0.2637], ["H", 0.3333, 0.5, 0.2637], ["H", 0.5, 0.8333, 0.2637], ["H", 0.5, 0.3333, 0.2637], ["H", 0.6667, 0.6667, 0.2637], ["H", 0.8333, 0.0, 0.2637], ["H", 0.6667, 0.1667, 0.2637], ["H", 0.8333, 0.5, 0.2637], ["H", 0.0, 0.8333, 0.2637], ["H", 0.0, 0.3333, 0.2637], ["O", 0.2277, 0.022, 0.8054], ["Hf", 0.8436, 0.9271, 0.9286], ["Hf", 0.1687, 0.5132, 0.8936], ["O", 0.6762, 0.3636, 0.9628], ["O", 0.3172, 0.9454, 0.9085], ["O", 0.6915, 0.8294, 0.6507], ["O", 0.648, 0.7494, 0.7979], ["O", 0.9957, 0.6132, 0.837], ["Ta", 0.2658, 0.389, 0.8327], ["O", 0.1319, 0.137, 0.8459], ["O", 0.703, 0.4082, 0.8564], ["O", 0.2799, 0.4287, 0.9097], ["O", 0.4898, 0.4885, 0.653], ["O", 0.5724, 0.8808, 0.8498], ["Ta", 0.1063, 0.0141, 0.8777], ["Ta", 0.0055, 0.6983, 0.936], ["O", 0.7021, 0.7136, 0.9161], ["Hf", 0.3, 0.9137, 0.6808], ["O", 0.1124, 0.3918, 0.8552], ["O", 0.0667, 0.7637, 0.768], ["O", 0.9925, 0.9903, 0.6498], ["Hf", 0.6224, 0.3343, 0.7459], ["O", 0.6445, 0.2357, 0.9082], ["O", 0.4993, 0.9782, 0.7041], ["Hf", 0.4309, 0.0714, 0.8073], ["O", 0.2016, 0.2927, 0.7971], ["O", 0.6908, 0.8636, 0.9623], ["O", 0.838, 0.7851, 0.7451], ["O", 0.7869, 0.1061, 0.7074], ["O", 0.9815, 0.9929, 0.9642], ["Hf", 0.7878, 0.7003, 0.7846], ["O", 0.1512, 0.6691, 0.9194], ["Ta", 0.5091, 0.5167, 0.6948], ["O", 0.947, 0.1717, 0.7666], ["O", 0.4809, 0.1867, 0.7708], ["O", 0.211, 0.0039, 0.7056], ["O", 0.8946, 0.9322, 0.8724], ["Hf", 0.1104, 0.7935, 0.8152], ["O", 0.1657, 0.8269, 0.6479], ["O", 0.8251, 0.532, 0.9194], ["O", 0.8224, 0.2023, 0.9609], ["O", 0.4669, 0.8245, 0.9072], ["Hf", 0.8615, 0.5183, 0.6827], ["Hf", 0.3769, 0.8838, 0.8704], ["O", 0.3305, 0.6842, 0.9639], ["Hf", 0.1296, 0.1258, 0.6817], ["O", 0.3474, 0.5435, 0.7075], ["Hf", 0.4856, 0.7809, 0.8046], ["Ta", 0.0397, 0.8645, 0.7356], ["O", 0.0618, 0.1199, 0.9142], ["O", 0.9496, 0.8441, 0.8112], ["O", 0.9782, 0.7192, 0.7015], ["O", 0.8127, 0.1569, 0.65], ["Ta", 0.9227, 0.2526, 0.7292], ["O", 0.3103, 0.6359, 0.6505], ["Hf", 0.1687, 0.4915, 0.6813], ["Hf", 0.5145, 0.2857, 0.8758], ["O", 0.4665, 0.1027, 0.8517], ["Ta", 0.3637, 0.8451, 0.9369], ["O", 0.8728, 0.0541, 0.8178], ["Hf", 0.811, 0.7971, 0.6814], ["Hf", 0.4504, 0.7756, 0.7189], ["O", 0.0948, 0.274, 0.707], ["Ta", 0.2476, 0.2577, 0.9294], ["O", 0.1715, 0.3227, 0.9627], ["O", 0.8982, 0.3655, 0.8081], ["O", 0.3233, 0.1861, 0.9616], ["O", 0.9766, 0.5081, 0.9626], ["O", 0.8417, 0.6631, 0.6497], ["O", 0.1585, 0.8251, 0.9647], ["O", 0.5062, 0.3951, 0.9135], ["O", 0.5183, 0.5236, 0.9654], ["O", 0.7796, 0.1817, 0.8483], ["O", 0.7133, 0.3226, 0.705], ["Ta", 0.8091, 0.1758, 0.7964], ["O", 0.4857, 0.0147, 0.6498], ["O", 0.7033, 0.4962, 0.7731], ["O", 0.293, 0.1642, 0.8948], ["O", 0.3003, 0.1452, 0.6531], ["O", 0.2559, 0.7263, 0.7007], ["O", 0.3342, 0.8521, 0.8173], ["O", 0.266, 0.6754, 0.8665], ["O", 0.0966, 0.0342, 0.7571], ["Ta", 0.7669, 0.0079, 0.8613], ["O", 0.436, 0.7759, 0.7614], ["O", 0.7771, 0.2621, 0.7569], ["O", 0.9905, 0.445, 0.7089], ["O", 0.7656, 0.0343, 0.9026], ["O", 0.0006, 0.8453, 0.9146], ["O", 0.489, 0.9952, 0.9636], ["O", 0.7096, 0.5746, 0.6974], ["O", 0.6096, 0.733, 0.7047], ["O", 0.161, 0.3249, 0.6525], ["O", 0.4707, 0.3604, 0.7188], ["Hf", 0.0663, 0.076, 0.7988], ["O", 0.9581, 0.9676, 0.7041], ["O", 0.6908, 0.3354, 0.6511], ["Ta", 0.6524, 0.5447, 0.9352], ["Ta", 0.8, 0.3284, 0.9322], ["O", 0.4152, 0.3668, 0.8491], ["O", 0.8395, 0.6754, 0.9651], ["O", 0.9442, 0.3928, 0.8988], ["O", 0.3603, 0.5774, 0.818], ["Hf", 0.6632, 0.1487, 0.6777], ["Hf", 0.8852, 0.4126, 0.8514], ["O", 0.005, 0.5025, 0.6518], ["O", 0.1675, 0.8923, 0.8594], ["O", 0.6062, 0.0351, 0.7975]]}, "structure_after_r2scan": {"lattice_angstrom": [[9.228, 5.328, 0.0], [-9.228, 5.328, 0.0], [0.0, 0.0, 44.65]], "sites_fractional": [["Si", 0.0021, 0.4986, 0.6137], ["Si", 0.1655, 0.8332, 0.6127], ["Si", 0.9964, 0.9958, 0.6139], ["Si", 0.1668, 0.3332, 0.6143], ["Si", 0.3321, 0.6672, 0.6141], ["Si", 0.3284, 0.1626, 0.616], ["Si", 0.5001, 0.4959, 0.6149], ["Si", 0.6676, 0.8328, 0.614], ["Si", 0.4992, 0.0008, 0.6125], ["Si", 0.6685, 0.3309, 0.6142], ["Si", 0.8363, 0.6642, 0.6124], ["Si", 0.8327, 0.1647, 0.6126], ["C", 0.1661, 0.6659, 0.5996], ["C", 0.3326, 0.0003, 0.5996], ["C", 0.1644, 0.165, 0.6008], ["C", 0.3352, 0.5006, 0.6008], ["C", 0.4999, 0.8326, 0.6003], ["C", 0.4983, 0.3293, 0.6014], ["C", 0.6664, 0.6638, 0.6005], ["C", 0.8328, 0.9983, 0.5993], ["C", 0.666, 0.1652, 0.599], ["C", 0.8349, 0.4976, 0.5996], ["C", 0.9997, 0.8325, 0.5989], ["C", 0.0006, 0.3324, 0.5998], ["Si", 0.1663, 0.6663, 0.5574], ["Si", 0.3333, 0.0006, 0.5574], ["Si", 0.1661, 0.1663, 0.558], ["Si", 0.334, 0.5003, 0.5579], ["Si", 0.4999, 0.833, 0.5576], ["Si", 0.4993, 0.3321, 0.5582], ["Si", 0.6662, 0.6659, 0.5577], ["Si", 0.8334, 0.9996, 0.5573], ["Si", 0.6662, 0.1664, 0.5571], ["Si", 0.8338, 0.4994, 0.5574], ["Si", 1.0, 0.8334, 0.5571], ["Si", 0.0001, 0.3332, 0.5575], ["C", 0.1667, 0.5, 0.5434], ["C", 0.3333, 0.8333, 0.5434], ["C", 0.1667, 1.0, 0.5434], ["C", 0.3333, 0.3333, 0.5434], ["C", 0.5, 0.6667, 0.5434], ["C", 0.5, 0.1667, 0.5434], ["C", 0.6667, 0.5, 0.5434], ["C", 0.8333, 0.8333, 0.5434], ["C", 0.6667, 1.0, 0.5434], ["C", 0.8333, 0.3333, 0.5434], ["C", 0.0, 0.6667, 0.5434], ["C", 0.0, 0.1667, 0.5434], ["Si", 0.1667, 0.5, 0.501], ["Si", 0.3333, 0.8333, 0.501], ["Si", 0.1667, 1.0, 0.501], ["Si", 0.3333, 0.3333, 0.501], ["Si", 0.5, 0.6667, 0.501], ["Si", 0.5, 0.1667, 0.501], ["Si", 0.6667, 0.5, 0.501], ["Si", 0.8333, 0.8333, 0.501], ["Si", 0.6667, 1.0, 0.501], ["Si", 0.8333, 0.3333, 0.501], ["Si", 0.0, 0.6667, 0.501], ["Si", 0.0, 0.1667, 0.501], ["C", 0.1667, 0.6667, 0.4869], ["C", 0.3333, 0.0, 0.4869], ["C", 0.1667, 0.1667, 0.4869], ["C", 0.3333, 0.5, 0.4869], ["C", 0.5, 0.8333, 0.4869], ["C", 0.5, 0.3333, 0.4869], ["C", 0.6667, 0.6667, 0.4869], ["C", 0.8333, 0.0, 0.4869], ["C", 0.6667, 0.1667, 0.4869], ["C", 0.8333, 0.5, 0.4869], ["C", 0.0, 0.8333, 0.4869], ["C", 0.0, 0.3333, 0.4869], ["Si", 0.1667, 0.6667, 0.4446], ["Si", 0.3333, 0.0, 0.4446], ["Si", 0.1667, 0.1667, 0.4446], ["Si", 0.3333, 0.5, 0.4446], ["Si", 0.5, 0.8333, 0.4446], ["Si", 0.5, 0.3333, 0.4446], ["Si", 0.6667, 0.6667, 0.4446], ["Si", 0.8333, 0.0, 0.4446], ["Si", 0.6667, 0.1667, 0.4446], ["Si", 0.8333, 0.5, 0.4446], ["Si", 0.0, 0.8333, 0.4446], ["Si", 0.0, 0.3333, 0.4446], ["C", 1.0, 0.5, 0.4306], ["C", 0.1667, 0.8333, 0.4306], ["C", 0.0, 0.0, 0.4306], ["C", 0.1667, 0.3333, 0.4306], ["C", 0.3333, 0.6667, 0.4306], ["C", 0.3333, 0.1667, 0.4306], ["C", 0.5, 0.5, 0.4306], ["C", 0.6667, 0.8333, 0.4306], ["C", 0.5, 1.0, 0.4306], ["C", 0.6667, 0.3333, 0.4306], ["C", 0.8333, 0.6667, 0.4306], ["C", 0.8333, 0.1667, 0.4306], ["Si", 1.0, 0.5, 0.3882], ["Si", 0.1667, 0.8333, 0.3882], ["Si", 0.0, 0.0, 0.3882], ["Si", 0.1667, 0.3333, 0.3882], ["Si", 0.3333, 0.6667, 0.3882], ["Si", 0.3333, 0.1667, 0.3882], ["Si", 0.5, 0.5, 0.3882], ["Si", 0.6667, 0.8333, 0.3882], ["Si", 0.5, 1.0, 0.3882], ["Si", 0.6667, 0.3333, 0.3882], ["Si", 0.8333, 0.6667, 0.3882], ["Si", 0.8333, 0.1667, 0.3882], ["C", 0.1667, 0.6667, 0.3741], ["C", 0.3333, 0.0, 0.3741], ["C", 0.1667, 0.1667, 0.3741], ["C", 0.3333, 0.5, 0.3741], ["C", 0.5, 0.8333, 0.3741], ["C", 0.5, 0.3333, 0.3741], ["C", 0.6667, 0.6667, 0.3741], ["C", 0.8333, 0.0, 0.3741], ["C", 0.6667, 0.1667, 0.3741], ["C", 0.8333, 0.5, 0.3741], ["C", 0.0, 0.8333, 0.3741], ["C", 0.0, 0.3333, 0.3741], ["H", 0.1667, 0.6667, 0.3501], ["H", 0.3333, 0.0, 0.3501], ["H", 0.1667, 0.1667, 0.3501], ["H", 0.3333, 0.5, 0.3501], ["H", 0.5, 0.8333, 0.3501], ["H", 0.5, 0.3333, 0.3501], ["H", 0.6667, 0.6667, 0.3501], ["H", 0.8333, 0.0, 0.3501], ["H", 0.6667, 0.1667, 0.3501], ["H", 0.8333, 0.5, 0.3501], ["H", 0.0, 0.8333, 0.3501], ["H", 0.0, 0.3333, 0.3501], ["Si", 0.9995, 0.5013, 0.0003], ["Si", 0.1692, 0.8338, 0.0013], ["Si", 0.0029, 0.0044, 0.9994], ["Si", 0.1657, 0.3314, 0.0001], ["Si", 0.3339, 0.666, 0.0008], ["Si", 0.3317, 0.1694, 0.9989], ["Si", 0.5031, 0.5032, 0.0008], ["Si", 0.673, 0.8384, 0.999], ["Si", 0.5006, 0.9977, 0.9996], ["Si", 0.6686, 0.3379, 0.9996], ["Si", 0.8364, 0.6695, 0.0017], ["Si", 0.8348, 0.172, 0.9988], ["C", 0.1669, 0.6665, 0.0146], ["C", 0.3355, 0.0028, 0.013], ["C", 0.1677, 0.1674, 0.0147], ["C", 0.3339, 0.4994, 0.0136], ["C", 0.5031, 0.8335, 0.0139], ["C", 0.5007, 0.334, 0.0134], ["C", 0.6696, 0.6704, 0.0142], ["C", 0.8366, 0.0061, 0.0133], ["C", 0.6664, 0.1684, 0.0126], ["C", 0.834, 0.5015, 0.0148], ["C", 0.003, 0.8368, 0.014], ["C", 0.0008, 0.3356, 0.0136], ["Si", 0.1662, 0.6661, 0.0566], ["Si", 0.3336, 0.0007, 0.056], ["Si", 0.1667, 0.1665, 0.0564], ["Si", 0.3333, 0.4995, 0.0562], ["Si", 0.5009, 0.8332, 0.0561], ["Si", 0.4999, 0.333, 0.0561], ["Si", 0.6671, 0.6675, 0.0564], ["Si", 0.834, 0.0016, 0.0559], ["Si", 0.6665, 0.1667, 0.0558], ["Si", 0.8332, 0.5, 0.0567], ["Si", 0.0005, 0.8341, 0.0564], ["Si", 1.0, 0.3334, 0.0561], ["C", 0.1667, 0.5, 0.0704], ["C", 0.3333, 0.8333, 0.0704], ["C", 0.1667, 1.0, 0.0704], ["C", 0.3333, 0.3333, 0.0704], ["C", 0.5, 0.6667, 0.0704], ["C", 0.5, 0.1667, 0.0704], ["C", 0.6667, 0.5, 0.0704], ["C", 0.8333, 0.8333, 0.0704], ["C", 0.6667, 1.0, 0.0704], ["C", 0.8333, 0.3333, 0.0704], ["C", 0.0, 0.6667, 0.0704], ["C", 0.0, 0.1667, 0.0704], ["Si", 0.1667, 0.5, 0.1128], ["Si", 0.3333, 0.8333, 0.1128], ["Si", 0.1667, 1.0, 0.1128], ["Si", 0.3333, 0.3333, 0.1128], ["Si", 0.5, 0.6667, 0.1128], ["Si", 0.5, 0.1667, 0.1128], ["Si", 0.6667, 0.5, 0.1128], ["Si", 0.8333, 0.8333, 0.1128], ["Si", 0.6667, 1.0, 0.1128], ["Si", 0.8333, 0.3333, 0.1128], ["Si", 0.0, 0.6667, 0.1128], ["Si", 0.0, 0.1667, 0.1128], ["C", 0.1667, 0.6667, 0.1269], ["C", 0.3333, 0.0, 0.1269], ["C", 0.1667, 0.1667, 0.1269], ["C", 0.3333, 0.5, 0.1269], ["C", 0.5, 0.8333, 0.1269], ["C", 0.5, 0.3333, 0.1269], ["C", 0.6667, 0.6667, 0.1269], ["C", 0.8333, 0.0, 0.1269], ["C", 0.6667, 0.1667, 0.1269], ["C", 0.8333, 0.5, 0.1269], ["C", 0.0, 0.8333, 0.1269], ["C", 0.0, 0.3333, 0.1269], ["Si", 0.1667, 0.6667, 0.1692], ["Si", 0.3333, 0.0, 0.1692], ["Si", 0.1667, 0.1667, 0.1692], ["Si", 0.3333, 0.5, 0.1692], ["Si", 0.5, 0.8333, 0.1692], ["Si", 0.5, 0.3333, 0.1692], ["Si", 0.6667, 0.6667, 0.1692], ["Si", 0.8333, 0.0, 0.1692], ["Si", 0.6667, 0.1667, 0.1692], ["Si", 0.8333, 0.5, 0.1692], ["Si", 0.0, 0.8333, 0.1692], ["Si", 0.0, 0.3333, 0.1692], ["C", 1.0, 0.5, 0.1832], ["C", 0.1667, 0.8333, 0.1832], ["C", 0.0, 0.0, 0.1832], ["C", 0.1667, 0.3333, 0.1832], ["C", 0.3333, 0.6667, 0.1832], ["C", 0.3333, 0.1667, 0.1832], ["C", 0.5, 0.5, 0.1832], ["C", 0.6667, 0.8333, 0.1832], ["C", 0.5, 1.0, 0.1832], ["C", 0.6667, 0.3333, 0.1832], ["C", 0.8333, 0.6667, 0.1832], ["C", 0.8333, 0.1667, 0.1832], ["Si", 1.0, 0.5, 0.2256], ["Si", 0.1667, 0.8333, 0.2256], ["Si", 0.0, 0.0, 0.2256], ["Si", 0.1667, 0.3333, 0.2256], ["Si", 0.3333, 0.6667, 0.2256], ["Si", 0.3333, 0.1667, 0.2256], ["Si", 0.5, 0.5, 0.2256], ["Si", 0.6667, 0.8333, 0.2256], ["Si", 0.5, 1.0, 0.2256], ["Si", 0.6667, 0.3333, 0.2256], ["Si", 0.8333, 0.6667, 0.2256], ["Si", 0.8333, 0.1667, 0.2256], ["C", 0.1667, 0.6667, 0.2397], ["C", 0.3333, 0.0, 0.2397], ["C", 0.1667, 0.1667, 0.2397], ["C", 0.3333, 0.5, 0.2397], ["C", 0.5, 0.8333, 0.2397], ["C", 0.5, 0.3333, 0.2397], ["C", 0.6667, 0.6667, 0.2397], ["C", 0.8333, 0.0, 0.2397], ["C", 0.6667, 0.1667, 0.2397], ["C", 0.8333, 0.5, 0.2397], ["C", 0.0, 0.8333, 0.2397], ["C", 0.0, 0.3333, 0.2397], ["H", 0.1667, 0.6667, 0.2637], ["H", 0.3333, 0.0, 0.2637], ["H", 0.1667, 0.1667, 0.2637], ["H", 0.3333, 0.5, 0.2637], ["H", 0.5, 0.8333, 0.2637], ["H", 0.5, 0.3333, 0.2637], ["H", 0.6667, 0.6667, 0.2637], ["H", 0.8333, 0.0, 0.2637], ["H", 0.6667, 0.1667, 0.2637], ["H", 0.8333, 0.5, 0.2637], ["H", 0.0, 0.8333, 0.2637], ["H", 0.0, 0.3333, 0.2637], ["O", 0.2492, 0.9852, 0.8058], ["Hf", 0.8396, 0.898, 0.9292], ["Hf", 0.1906, 0.5038, 0.8945], ["O", 0.683, 0.3583, 0.9623], ["O", 0.3646, 0.9439, 0.9058], ["O", 0.6773, 0.8342, 0.6504], ["O", 0.6642, 0.6801, 0.8059], ["O", 0.9517, 0.5647, 0.827], ["Ta", 0.2661, 0.3341, 0.8347], ["O", 0.1405, 0.1059, 0.8457], ["O", 0.711, 0.3537, 0.8562], ["O", 0.2674, 0.3819, 0.9114], ["O", 0.5, 0.4858, 0.6524], ["O", 0.576, 0.8361, 0.8507], ["Ta", 0.1097, 0.9834, 0.8782], ["Ta", 0.0107, 0.6827, 0.9367], ["O", 0.7067, 0.6908, 0.9156], ["Hf", 0.3194, 0.8516, 0.6783], ["O", 0.1272, 0.3679, 0.8573], ["O", 0.1161, 0.7207, 0.7714], ["O", 0.9848, 0.9751, 0.6508], ["Hf", 0.6452, 0.2861, 0.7461], ["O", 0.6607, 0.2132, 0.9102], ["O", 0.5141, 0.9243, 0.7033], ["Hf", 0.4498, 0.0278, 0.806], ["O", 0.2128, 0.2511, 0.7975], ["O", 0.6982, 0.8518, 0.9629], ["O", 0.8587, 0.7065, 0.7554], ["O", 0.8059, 0.0441, 0.7023], ["O", 0.0079, 0.0108, 0.9626], ["Hf", 0.8077, 0.6248, 0.7961], ["O", 0.1589, 0.6617, 0.9187], ["Ta", 0.5154, 0.4799, 0.6949], ["O", 0.9649, 0.1083, 0.7648], ["O", 0.4983, 0.1244, 0.7667], ["O", 0.2302, 0.9304, 0.7063], ["O", 0.8984, 0.8908, 0.87], ["Hf", 0.1334, 0.7544, 0.8184], ["O", 0.1709, 0.8418, 0.6493], ["O", 0.8358, 0.518, 0.9193], ["O", 0.8312, 0.1947, 0.9615], ["O", 0.4322, 0.7492, 0.9063], ["Hf", 0.8484, 0.4857, 0.6803], ["Hf", 0.3894, 0.8483, 0.8689], ["O", 0.3289, 0.6679, 0.9644], ["Hf", 0.1441, 0.0364, 0.6834], ["O", 0.3512, 0.5035, 0.7062], ["Hf", 0.5069, 0.7248, 0.8082], ["Ta", 0.046, 0.7835, 0.7393], ["O", 0.0281, 0.0884, 0.9098], ["O", 0.9795, 0.8136, 0.8118], ["O", 0.9885, 0.6267, 0.7085], ["O", 0.824, 0.1611, 0.6489], ["Ta", 0.9548, 0.1817, 0.7254], ["O", 0.3184, 0.672, 0.6512], ["Hf", 0.1785, 0.4883, 0.6806], ["Hf", 0.5251, 0.2432, 0.8767], ["O", 0.4802, 0.0631, 0.8506], ["Ta", 0.3665, 0.8243, 0.9364], ["O", 0.8846, 0.0123, 0.8165], ["Hf", 0.7951, 0.7817, 0.6781], ["Hf", 0.454, 0.7278, 0.723], ["O", 0.1131, 0.1732, 0.7082], ["Ta", 0.1966, 0.2067, 0.9332], ["O", 0.1557, 0.3124, 0.9638], ["O", 0.9126, 0.311, 0.8079], ["O", 0.3172, 0.1755, 0.9622], ["O", 0.9835, 0.502, 0.9634], ["O", 0.8466, 0.6611, 0.6493], ["O", 0.1692, 0.8189, 0.9639], ["O", 0.5352, 0.3855, 0.9081], ["O", 0.5193, 0.5086, 0.9643], ["O", 0.807, 0.1526, 0.854], ["O", 0.731, 0.2872, 0.7032], ["Ta", 0.8273, 0.1283, 0.7921], ["O", 0.4967, 0.0026, 0.6501], ["O", 0.7165, 0.4277, 0.777], ["O", 0.2756, 0.1276, 0.9003], ["O", 0.3054, 0.148, 0.6526], ["O", 0.2604, 0.6826, 0.706], ["O", 0.3576, 0.8146, 0.8173], ["O", 0.2303, 0.6462, 0.8618], ["O", 0.1093, 0.9696, 0.7557], ["Ta", 0.775, 0.9679, 0.8606], ["O", 0.4625, 0.726, 0.7654], ["O", 0.7965, 0.1992, 0.7528], ["O", 0.0194, 0.3686, 0.7094], ["O", 0.7425, 0.9724, 0.9016], ["O", 0.0103, 0.8324, 0.9153], ["O", 0.4924, 0.977, 0.963], ["O", 0.7215, 0.5649, 0.6952], ["O", 0.6098, 0.6977, 0.7057], ["O", 0.1715, 0.3487, 0.6508], ["O", 0.5027, 0.3331, 0.7188], ["Hf", 0.0815, 0.0283, 0.7962], ["O", 0.9626, 0.8708, 0.7041], ["O", 0.686, 0.3303, 0.6503], ["Ta", 0.6528, 0.52, 0.9348], ["Ta", 0.8171, 0.3212, 0.9327], ["O", 0.4208, 0.316, 0.8495], ["O", 0.8471, 0.6727, 0.9645], ["O", 0.9664, 0.3855, 0.9001], ["O", 0.3683, 0.5297, 0.8221], ["Hf", 0.6757, 0.1054, 0.6794], ["Hf", 0.9021, 0.3753, 0.8501], ["O", 0.0102, 0.4991, 0.6515], ["O", 0.1752, 0.8634, 0.8608], ["O", 0.6289, 0.9933, 0.7985]]}, "definitions": "The barrier for holes is the channel's valence edge less the insulator's, and that for electrons is the insulator's conduction edge less the channel's. By our own rule, the glass's valence edge passes over one filled level for every 20 anions, which in oxides usually puts it 0.2 to 0.7 eV under the highest, and with nitrogen can put it further. Its conduction edge passes over up to as many empty levels that are spread over fewer than ten atoms.", "run_times": ["r²SCAN and HSE06 on the channel's crystal (8 atoms): 8 s on 16 vCPUs (Intel Xeon).", "melt, quench and vibrations of the glass with PET-MAD, 6 runs (96 atoms): 2,324 to 2,488 s each on 4 vCPUs (AMD EPYC).", "r²SCAN relaxation of the glass in the DFT code, 6 runs (96 atoms): 133 to 468 s each on 16 vCPUs (AMD EPYC, Intel Xeon).", "levels of the glass in the DFT code, once with HSE06 and twice with dielectric-dependent PBE0, 6 runs (96 atoms): 323 to 641 s each on 16 vCPUs (AMD EPYC, Intel Xeon).", "melt and quench of the insulator on the channel with PET-MAD, 10 runs (276 atoms): 741 to 1,582 s each on 16 vCPUs (AMD EPYC, Intel Xeon).", "r²SCAN relaxation of the stack in the DFT code, 10 runs (372 atoms): 220 to 579 s each on 16 vCPUs (AMD EPYC, Intel Xeon)."]}